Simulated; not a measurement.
{"formula": "TaMoMn4", "space_group": "F-43m", "property": "magnetocrystalline anisotropy and orbital moments", "method": {"name": "r²SCAN with spin–orbit coupling, in the projected form, by second variation, summed by tetrahedra, without the spins' canting", "program": "dft", "known_error": "On 20 ferromagnetic metals in our tests, given their measured structures and orders, it had the measured easy direction for 16 and the anisotropy constant within a factor of two for 10, but another order can reverse its sign. r²SCAN has no unique form for spins that can tilt. On 60 random magnets with small cells, in the DFT code but with smearing, older PAW data and coarser k-meshes, the spin–orbit part in its multicollinear form, which we trust less, differed from the projected form's by a median of 21%, and had the other sign for 6."}, "notes": ["With so heavy an element, second variation can be a third off a self-consistent result.", "The anisotropy is for 0 K, and includes the dipolar energy. We haven't tested the orbital moments against measurements.", "The remaining notes are on the crystal's structure and ground state.", "r²SCAN can give a metal moments that are too large, or that the real one lacks, and can choose the wrong order."], "caution": "The crystal's structure or ground state is in some doubt; see the notes after the results.", "structure": {"cell": {"a": 6.964}, "sites": [["Ta", "4a", 0, 0, 0], ["Mo", "4c", 0.25, 0.25, 0.25], ["Mn", "16e", 0.6251, 0.6251, 0.6251]], "relaxed_in": "r²SCAN", "starting_structure": "a calculated one from the Alexandria database"}, "values": {"anisotropy_constant_MJ_per_m3": 3.33, "anisotropy_energy_meV_per_magnetic_atom": 0.44, "easy_axis": "b", "hard_axis": "a", "direction_is_clear_of_the_k_point_error": true, "orbital_moments_μB": {"spins along b": {"Mn": 0.004}, "spins along c": {"Mn": 0.001}}}, "ground_state": {"method": "r²SCAN", "program": "dft", "energy_above_hull_meV_per_atom": 110, "magnetic_order": "antiferromagnetic"}, "notes_on_the_results": {"notes": ["In the calculated order, spins are opposed in 2/3 of the Mn–Mn pairs at 2.46 Å. The real crystal's pattern can be another.", "Spin–orbit coupling is added to the collinear state by second variation. In r²SCAN the spin moments within atomic spheres are Mn ±2.92 μB.", "The easiest direction is b. Spins along c cost 0.44 meV per magnetic atom more, and along a, the hardest, 1.40. The barrier between the first two is K = 3.33 MJ/m³, to within about 0.36 from the k-points and how they are summed. The order has less symmetry than the crystal, and this is for the domain whose spins are reversed by the shortest step along [011] and kept by that along [110].", "In meV per magnetic atom, the energy along c less that along b is made of +0.57 from spin–orbit coupling in second variation with smearing, −0.09 from removing the smearing and −0.04 from the dipolar fields between the atoms (without a sample's shape). Half the change in each element's spin–orbit energy is Ta +0.27, Mo +0.23, Mn +0.09. That splits what two elements cause together equally between them, and would add up to the first part if second order were exact.", "Orbital moments are means over a site's atoms, projected on orthogonalised (Löwdin) atomic orbitals, in second variation, and positive where parallel to the atom's spin.", "The dipolar part is summed over the spin density of the run without spin–orbit coupling. It leaves out each atom's field on itself, taking an atom to be all the points that lie nearest to it.", "In its projected form, r²SCAN sees the spin density only along the direction that is being tested, so a tilt of the spins away from that direction has no exchange field. Symmetry lets the spins cant when they lie along some of these directions. The projected form leaves out the energy of that canting, which can exceed the whole anisotropy, and reverse its sign.", "The finest k-mesh has 5,832 points. The directions' energies are summed on it by tetrahedra, which have no smearing but converge more slowly with the k-mesh. The density, the spin and orbital moments and the elements' shares have a Gaussian smearing of 0.1 eV. The PAW data and the cutoff, of 528 eV, are the defaults of the DFT code.", "The remaining notes are on the crystal's structure and ground state.", "In its magnetic order, a distortion strains the crystal by up to 0.3% and shifts atoms by up to 0.06 Å, which is averaged out in the structure that is given."]}, "run_times": {"this_property": ["r²SCAN single point (12 atoms, 216 k-points, spin-polarised): 37 s on 8 vCPUs (Intel Xeon).", "NumPy and SciPy, dipolar sum over the spin density: 4 s on 8 vCPUs (Intel Xeon).", "r²SCAN single point with force-theorem magnetic anisotropy, continued from the converged state, 2 runs (12 atoms, 216 k-points, spin-polarised): 5.8 min (1,728-point k-mesh for the non-self-consistent bands) and 14 min (5,832-point k-mesh for the non-self-consistent bands) on 8 vCPUs (Intel Xeon).", "Together these used 2.7 vCPU-hours."]}}